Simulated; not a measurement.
{"formula": "CaNb2O4", "space_group": "Pbcm", "property": "vacancy", "of": {"defect": "Nb vacancy", "site": ["Nb", "4d", 0.1597, 0.7464, 0.25], "charge": 0}, "method": {"name": "r²SCAN supercell, relaxed in a fixed cell", "program": "dft", "known_error": "In 25 pure metals the vacancy's energy was 0.3 eV from the measured one on average and up to 1.1 eV off, and five vacancies other than O's in compounds with a gap were 0.2 to 1.1 eV too low; no alloy or metallic compound was checked, and of magnetic compounds only two oxides, whose O vacancies were 0.3 and 0.9 eV too high."}, "notes": ["It is in a supercell of 112 atoms that repeats every 11.7 Å.", "In the compound the chemical potential of Nb is at most its element's, and wherever it is lower, the vacancy costs less by as much.", "Only the neutral defect was calculated, though in a crystal with a gap a charged one may cost less.", "An element's sites are numbered in the order in which the structure lists them.", "The remaining notes are on the crystal's structure and ground state.", "The gap in r²SCAN is typically 20 to 30% too narrow, by our tests."], "caution": "Some of these results are doubtful; see the notes after them.", "values": {"formation_energy_with_its_atom_put_in_its_element_eV": 3.66, "the_same_with_no_atom_moved_eV": 5.63, "element_as": "bcc Nb (space group Im-3m)", "change_of_net_moment_muB": 1.0}, "structure": {"cell": {"a": 5.058, "b": 11.898, "c": 5.844}, "sites": [["Ca", "4d", 0.1915, 0.0037, 0.25], ["Nb", "4c", 0.3439, 0.25, 0], ["Nb", "4d", 0.1597, 0.7464, 0.25], ["O", "4d", 0.4861, 0.8565, 0.25], ["O", "4d", 0.4941, 0.6402, 0.25], ["O", "8e", 0.0074, 0.1379, 0.5043]], "relaxed_in": "r²SCAN", "starting_structure": "a measured one from the Crystallography Open Database"}, "ground_state": {"method": "r²SCAN", "program": "dft", "energy_above_hull_meV_per_atom": 0, "magnetic_order": "none"}, "notes_on_the_results": {"notes": ["Of the sites that DFT relaxed, the cheapest is Nb2.", "Relaxing moves the nearest atoms: 6 O by 0.14 Å outwards on average.", "The crystal's gap in r²SCAN is 1.52 eV, and the vacancy leaves 4.0 empty states in it, about 0.5 eV above the valence band (from 0.2 to 0.8 eV in this cell), and 1.0 empty states in it, about 1.1 eV above the valence band.", "Many real oxides, nitrides and halides trap a hole on one or two anions beside a cation's vacancy, and a functional without exact exchange tends to spread it. So such a vacancy's empty levels may lie much deeper in the gap, and nothing here shows that it is a shallow acceptor.", "A learned potential (PET-OMat) gave DFT its first guesses, and found no other low minimum by pushing the atoms around this vacancy. 12 further starting structures for DFT had a new bond or two between the vacancy's anions. One of those gave the lowest form, though those anions moved apart again. Also relaxed: Nb2 from its first guess, 0.02 eV higher (its largest move is Ca's 0.27 Å); Nb1 from its first guess, 0.43 eV higher (its largest move is O's 0.22 Å); Nb2 from a starting structure with bonded anions, 5.79 eV higher (its largest move is O's 1.78 Å and its shortest new contact is O–O at 1.47 Å); Nb1 from a starting structure with bonded anions, 6.46 eV higher."]}, "run_times": {"this_property": ["The learned potential PET-OMat, relaxations of a supercell with a vacancy (111 atoms, 2 defect positions): 2.1 min on 16 vCPUs (AMD EPYC).", "r²SCAN relaxation in a fixed cell, 29 runs (6 k-points): from 97 s (111 atoms, 10 steps) to 7.7 min (111 atoms, spin-polarised, 6 steps) on 16 vCPUs (Intel Xeon), summing to 1.8 h.", "r²SCAN single point, 33 runs (111 atoms, spin-polarised): from 49 s (6 k-points) to 6.5 min (16 k-points) on 16 vCPUs (Intel Xeon), summing to 91 min.", "r²SCAN single point, 2 runs (28 atoms): 32 s (24 k-points) and 52 s (64 k-points) on 4 vCPUs (Intel Xeon).", "Together these used 54 vCPU-hours.", "Its runs, timed or not, include those on the perfect crystal, but not any shared ones behind its element's energy."]}}